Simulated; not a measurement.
{"material": "amorphous Si₂Tb₂O₇ on InP", "family": "amorphous insulators on silicon, germanium and other cubic channels", "design": {"channel": "InP", "host": "Si", "guest": "Tb", "share": 0.5, "nitrogen": 0}, "what": "one periodic stack of amorphous Si₂Tb₂O₇ and InP(001), with two interfaces", "formula": "In48Tb26O103P40Si26", "method": "A stack is periodic, with two abrupt interfaces on InP(001), and has no native oxide, interlayer, hydrogen or fixed charge. Both of the channel's faces end in In. The insulator has just enough extra anions to take the electrons of the faces' cut bonds. The insulator was melted and quenched between the faces by the learned potential PET-MAD, with every mass set to 25 u, under restraints that keep the channel whole, its back bonds free of anions, the anions apart and the film unpolarised. Then r²SCAN relaxed it for up to about eight steps at one k-point, with the channel's inner planes held, and lined up the two sides by the potentials at their atoms. The insulator's edges are medians over 6 cells of the glass alone, which PET-MAD quenched and r²SCAN relaxed. They are from PBE0 with 1/ε∞ of exact exchange, in one snapshot of PET-MAD's zero-point and 300 K vibrations. The channel's edges are HSE06's at r²SCAN's lattice, with the valence edge raised as spin–orbit coupling raises r²SCAN's. The code is our DFT code, but for the channel's lattice and spin–orbit shift and the glass's ε∞, which are VASP's.", "check_against_measurements": {"summary": "This method failed its check, against internal photoemission from one group on 12 channels and photoemission from seven groups on silicon. Between channels, a change in the insulator's conduction edge over the channel's valence edge was 0.68 eV off (root mean square), where 0.5 was allowed and predicting no change gives 0.70. A change of insulator was 0.69 eV off for electrons, against 0.64, and 0.87 for holes, against 0.92. Without silica, both were about twice as far off as predicting no change. Against internal photoemission, the conduction edges of insulators other than silica lay 0.5 eV too low on silicon, on average, and 0.5 eV too high on germanium. Barriers for holes were 0.7 eV too high on average, and Al₂O₃'s and HfO₂'s on silicon 0.9 to 2.3 eV too high. Nine of the alloy channels weren't compared, SiGe among them. The channel's gap, which the barrier for electrons subtracts, is unchecked, as are the density, the permittivity and the bonds.", "properties": {}}, "known_limit": "Where our DFT code holds a lanthanide's 4f shell in the core, it uses pslibrary's PAW files with an added f projector. That projector was set by agreement with VASP, so a repeat in VASP isn't wholly independent.", "caveats": ["The potential feels no long-range field, and it sets where the ions near the interface end up, and so the interface's dipole. Melting eight pairs again in r²SCAN moved their mean barriers by up to 0.7 eV, and the standard errors leave that out.", "A stack has a gap if r²SCAN gives it over 0.3 eV at its one k-point. The others are averaged in, and the mean is unsound if they are the majority.", "The learned potential treated Tb as Y. DFT has Tb with its 4f shell in the core, so the edges leave out any 4f levels.", "By our own rule, a cell is partly crystallised if its cations' strongest Bragg peak is over half a perfect crystal's. Glassy ones have 0.15 to 0.4 of it, and some lie between.", "The hybrid's gaps of these glasses can miss those of real films by about 2 eV either way. Silica's is 9.9 eV against a measured 8.9 (Afanas'ev and Stesmans, 2000)."], "this_stack": {"electron_barrier_ev": 3.507, "hole_barrier_ev": 2.407, "r2scan_gap_at_one_k_point_ev": 1.865}, "mean_of_all_stacks": {"electron_barrier_ev": 3.261, "hole_barrier_ev": 2.652, "percent_with_a_gap": 100.0}, "partly_crystallised": false, "strongest_bragg_peak_of_the_cations": 0.168, "mean_atom_of_the_channel_faces": {"bonds_to_insulator_anions": 2.438, "bonds_to_insulator_cations": 0.188, "bonds_along_the_face": 0.0, "share_with_under_four_bonds": 0.0}, "largest_force_left_ev_angstrom": 0.083, "quench_ps": 13.8, "structure_from_learned_potential": {"lattice_angstrom": [[11.81, 0.0, 0.0], [0.0, 11.81, 0.0], [0.0, 0.0, 32.09]], "sites_fractional": [["In", 0.0136, 0.0131, 0.4512], ["In", 0.2369, 0.2416, 0.4523], ["In", 0.0055, 0.4883, 0.4628], ["In", 0.2095, 0.7167, 0.469], ["In", 0.5095, 0.0159, 0.4531], ["In", 0.7705, 0.2709, 0.4645], ["In", 0.4948, 0.5714, 0.4693], ["In", 0.7522, 0.7347, 0.4549], ["P", 0.1196, 0.3741, 0.4102], ["P", 0.3797, 0.1349, 0.4102], ["P", 0.134, 0.87, 0.4147], ["P", 0.3608, 0.6288, 0.4124], ["P", 0.6225, 0.392, 0.4236], ["P", 0.8706, 0.1325, 0.4139], ["P", 0.6279, 0.8712, 0.4139], ["P", 0.8888, 0.6184, 0.414], ["In", 0.9964, 0.2477, 0.3659], ["In", 0.2523, 0.9996, 0.3675], ["In", 0.0043, 0.7529, 0.3677], ["In", 0.2508, 0.4977, 0.3667], ["In", 0.5134, 0.2663, 0.37], ["In", 0.7499, 0.0007, 0.3679], ["In", 0.4954, 0.747, 0.368], ["In", 0.7484, 0.4969, 0.3703], ["P", 0.125, 0.125, 0.322], ["P", 0.375, 0.375, 0.322], ["P", 0.125, 0.625, 0.322], ["P", 0.375, 0.875, 0.322], ["P", 0.625, 0.125, 0.322], ["P", 0.875, 0.375, 0.322], ["P", 0.625, 0.625, 0.322], ["P", 0.875, 0.875, 0.322], ["In", 0.0, 0.0, 0.276], ["In", 0.25, 0.25, 0.276], ["In", 0.0, 0.5, 0.276], ["In", 0.25, 0.75, 0.276], ["In", 0.5, 0.0, 0.276], ["In", 0.75, 0.25, 0.276], ["In", 0.5, 0.5, 0.276], ["In", 0.75, 0.75, 0.276], ["P", 0.125, 0.375, 0.23], ["P", 0.375, 0.125, 0.23], ["P", 0.125, 0.875, 0.23], ["P", 0.375, 0.625, 0.23], ["P", 0.625, 0.375, 0.23], ["P", 0.875, 0.125, 0.23], ["P", 0.625, 0.875, 0.23], ["P", 0.875, 0.625, 0.23], ["In", 0.0, 0.25, 0.184], ["In", 0.25, 0.0, 0.184], ["In", 0.0, 0.75, 0.184], ["In", 0.25, 0.5, 0.184], ["In", 0.5, 0.25, 0.184], ["In", 0.75, 0.0, 0.184], ["In", 0.5, 0.75, 0.184], ["In", 0.75, 0.5, 0.184], ["P", 0.125, 0.125, 0.138], ["P", 0.375, 0.375, 0.138], ["P", 0.125, 0.625, 0.138], ["P", 0.375, 0.875, 0.138], ["P", 0.625, 0.125, 0.138], ["P", 0.875, 0.375, 0.138], ["P", 0.625, 0.625, 0.138], ["P", 0.875, 0.875, 0.138], ["In", 0.0024, 0.0039, 0.0898], ["In", 0.248, 0.2477, 0.0911], ["In", 0.0078, 0.4952, 0.0929], ["In", 0.2541, 0.7459, 0.0919], ["In", 0.5048, 0.9947, 0.0924], ["In", 0.7599, 0.2408, 0.0939], ["In", 0.501, 0.4998, 0.0922], ["In", 0.7467, 0.755, 0.0933], ["P", 0.1163, 0.3651, 0.0449], ["P", 0.3748, 0.1124, 0.0471], ["P", 0.1396, 0.8825, 0.0467], ["P", 0.3789, 0.6212, 0.0454], ["P", 0.6366, 0.3699, 0.0516], ["P", 0.8786, 0.1332, 0.0404], ["P", 0.6255, 0.8695, 0.0429], ["P", 0.8839, 0.6358, 0.0526], ["In", 0.9598, 0.2871, 0.9882], ["In", 0.2904, 0.9617, 0.9961], ["In", 0.023, 0.741, 0.0082], ["In", 0.2579, 0.4799, 0.0042], ["In", 0.5096, 0.2409, 0.0116], ["In", 0.7443, 0.0057, 0.0003], ["In", 0.4955, 0.7473, 0.9957], ["In", 0.7608, 0.5057, 0.0124], ["O", 0.3181, 0.7982, 0.6323], ["O", 0.2366, 0.8451, 0.7054], ["O", 0.6334, 0.1143, 0.4812], ["O", 0.6348, 0.1422, 0.6476], ["Si", 0.3527, 0.2749, 0.8174], ["Tb", 0.877, 0.4757, 0.9051], ["O", 0.9403, 0.1011, 0.7101], ["O", 0.0626, 0.4348, 0.5679], ["O", 0.4065, 0.3783, 0.9838], ["O", 0.1793, 0.4942, 0.7554], ["O", 0.8907, 0.5965, 0.8411], ["O", 0.4294, 0.5007, 0.7487], ["Si", 0.4507, 0.3701, 0.9356], ["O", 0.6989, 0.143, 0.897], ["O", 0.0285, 0.0421, 0.9585], ["O", 0.2194, 0.0901, 0.5565], ["O", 0.1572, 0.5526, 0.489], ["O", 0.6431, 0.4492, 0.7795], ["Tb", 0.8728, 0.868, 0.7663], ["O", 0.5132, 0.9537, 0.6119], ["O", 0.4885, 0.0785, 0.9022], ["Si", 0.441, 0.0539, 0.8549], ["O", 0.6832, 0.0149, 0.5572], ["O", 0.6578, 0.5696, 0.6914], ["Tb", 0.1497, 0.1948, 0.744], ["O", 0.6445, 0.6381, 0.4916], ["Si", 0.4713, 0.5299, 0.5725], ["O", 0.6083, 0.0954, 0.9739], ["O", 0.218, 0.4839, 0.9373], ["O", 0.6599, 0.6425, 0.8297], ["Si", 0.5859, 0.1424, 0.9272], ["Tb", 0.8436, 0.243, 0.7373], ["O", 0.4288, 0.6073, 0.8501], ["O", 0.3851, 0.0711, 0.6979], ["Tb", 0.3139, 0.5423, 0.8028], ["O", 0.9602, 0.8611, 0.5728], ["Tb", 0.3021, 0.997, 0.6034], ["Tb", 0.5258, 0.3294, 0.7521], ["O", 0.7284, 0.9789, 0.7952], ["O", 0.238, 0.2569, 0.6897], ["O", 0.6824, 0.3343, 0.611], ["O", 0.5392, 0.9854, 0.7502], ["Tb", 0.2306, 0.4643, 0.5434], ["O", 0.0751, 0.7791, 0.5067], ["Si", 0.02, 0.8741, 0.6196], ["O", 0.3184, 0.8366, 0.5586], ["Tb", 0.5922, 0.4771, 0.8466], ["Si", 0.9539, 0.9413, 0.9376], ["O", 0.0504, 0.7426, 0.7711], ["O", 0.3357, 0.2543, 0.7675], ["O", 0.2098, 0.7051, 0.9089], ["Si", 0.7896, 0.2473, 0.8893], ["Si", 0.1409, 0.1703, 0.5301], ["O", 0.9679, 0.5635, 0.7208], ["Tb", 0.0104, 0.5232, 0.7857], ["O", 0.9867, 0.8121, 0.9502], ["O", 0.5491, 0.078, 0.8244], ["O", 0.7934, 0.6988, 0.7728], ["O", 0.3458, 0.1504, 0.8417], ["Tb", 0.7354, 0.4934, 0.6413], ["Si", 0.6052, 0.9073, 0.5789], ["O", 0.3989, 0.4314, 0.5962], ["O", 0.0143, 0.1885, 0.5505], ["O", 0.0256, 0.589, 0.9158], ["Si", 0.3082, 0.7232, 0.5898], ["Si", 0.0038, 0.4567, 0.6904], ["O", 0.846, 0.761, 0.5119], ["O", 0.2049, 0.637, 0.5821], ["O", 0.0235, 0.7484, 0.6397], ["O", 0.0082, 0.3728, 0.8623], ["O", 0.2113, 0.2892, 0.5169], ["O", 0.9193, 0.4562, 0.6499], ["Tb", 0.7184, 0.6705, 0.5552], ["O", 0.5427, 0.839, 0.5397], ["O", 0.5238, 0.4816, 0.9212], ["O", 0.1099, 0.2508, 0.9555], ["O", 0.5446, 0.1941, 0.5521], ["O", 0.8677, 0.2709, 0.9287], ["O", 0.0589, 0.206, 0.8054], ["Si", 0.4135, 0.8422, 0.5203], ["O", 0.4288, 0.5046, 0.5241], ["Tb", 0.8836, 0.0579, 0.5702], ["Tb", 0.9021, 0.3461, 0.5626], ["O", 0.2488, 0.0686, 0.9499], ["O", 0.454, 0.8234, 0.6993], ["Tb", 0.2875, 0.4602, 0.7025], ["Si", 0.6494, 0.1345, 0.531], ["O", 0.8887, 0.4466, 0.9752], ["Si", 0.1297, 0.1215, 0.938], ["Si", 0.3565, 0.1948, 0.6775], ["Si", 0.8984, 0.9833, 0.6881], ["O", 0.844, 0.5582, 0.5835], ["O", 0.8344, 0.8014, 0.8445], ["O", 0.7739, 0.201, 0.5306], ["O", 0.3812, 0.7316, 0.4934], ["Si", 0.1599, 0.7439, 0.803], ["O", 0.7351, 0.3637, 0.8736], ["O", 0.6046, 0.5371, 0.5826], ["O", 0.3632, 0.3244, 0.9035], ["O", 0.1189, 0.5082, 0.6674], ["O", 0.4508, 0.2974, 0.6846], ["O", 0.3923, 0.9273, 0.8525], ["O", 0.1355, 0.9402, 0.6192], ["Si", 0.7357, 0.2339, 0.6409], ["O", 0.1266, 0.1442, 0.8881], ["O", 0.95, 0.9884, 0.808], ["O", 0.2044, 0.0361, 0.7715], ["O", 0.3992, 0.9611, 0.4976], ["O", 0.7199, 0.5744, 0.9112], ["O", 0.4257, 0.6556, 0.5853], ["O", 0.0085, 0.3396, 0.7168], ["O", 0.9816, 0.9412, 0.8881], ["Si", 0.1519, 0.6051, 0.9357], ["Si", 0.7887, 0.6813, 0.8237], ["O", 0.3585, 0.167, 0.6274], ["Si", 0.3361, 0.771, 0.6822], ["O", 0.1376, 0.6229, 0.8281], ["O", 0.7597, 0.305, 0.6838], ["O", 0.8197, 0.9652, 0.9433], ["Si", 0.9629, 0.282, 0.8279], ["O", 0.9222, 0.9674, 0.637], ["O", 0.1449, 0.6315, 0.9858], ["O", 0.8908, 0.3842, 0.4947], ["Tb", 0.5766, 0.983, 0.6806], ["Tb", 0.5007, 0.2744, 0.6089], ["O", 0.5283, 0.7043, 0.9296], ["O", 0.1394, 0.8403, 0.8381], ["O", 0.8466, 0.1941, 0.6145], ["O", 0.6613, 0.1771, 0.7608], ["O", 0.6252, 0.5953, 0.9863], ["O", 0.3805, 0.8453, 0.9636], ["O", 0.1249, 0.1236, 0.4811], ["O", 0.2962, 0.6421, 0.6883], ["O", 0.7654, 0.961, 0.7001], ["Tb", 0.1149, 0.0283, 0.8322], ["Tb", 0.3829, 0.7572, 0.8878], ["O", 0.6969, 0.8188, 0.5955], ["O", 0.2559, 0.3656, 0.8316], ["O", 0.9357, 0.9652, 0.5068], ["Si", 0.9609, 0.8344, 0.5219], ["Si", 0.621, 0.0558, 0.7812], ["Tb", 0.0139, 0.7444, 0.8766], ["Tb", 0.8214, 0.9914, 0.8545], ["Tb", 0.0244, 0.5762, 0.6079], ["Si", 0.6046, 0.5912, 0.9361], ["O", 0.2857, 0.7455, 0.7842], ["O", 0.4757, 0.3374, 0.8208], ["O", 0.5532, 0.2727, 0.941], ["O", 0.9001, 0.3541, 0.7919], ["Tb", 0.1828, 0.3349, 0.8938], ["O", 0.869, 0.1922, 0.8512], ["Tb", 0.0937, 0.7172, 0.7042], ["Tb", 0.3473, 0.936, 0.7505], ["Tb", 0.6143, 0.6076, 0.7511], ["O", 0.97, 0.8773, 0.7083]]}, "structure_after_r2scan": {"lattice_angstrom": [[11.81, 0.0, 0.0], [0.0, 11.81, 0.0], [0.0, 0.0, 32.09]], "sites_fractional": [["In", 0.0111, 0.0101, 0.4507], ["In", 0.2356, 0.2392, 0.453], ["In", 0.0013, 0.4853, 0.4631], ["In", 0.2053, 0.7123, 0.4667], ["In", 0.5002, 0.01, 0.4526], ["In", 0.767, 0.2687, 0.4631], ["In", 0.4836, 0.5753, 0.4731], ["In", 0.7453, 0.7297, 0.4553], ["P", 0.1176, 0.3715, 0.4107], ["P", 0.3776, 0.1357, 0.4094], ["P", 0.1329, 0.8691, 0.4139], ["P", 0.3583, 0.6259, 0.4125], ["P", 0.6191, 0.391, 0.4239], ["P", 0.8684, 0.1302, 0.4136], ["P", 0.624, 0.8686, 0.4141], ["P", 0.8857, 0.6173, 0.4141], ["In", 0.995, 0.2457, 0.366], ["In", 0.251, 0.9991, 0.3675], ["In", 0.0022, 0.7517, 0.3678], ["In", 0.2479, 0.4945, 0.3667], ["In", 0.5137, 0.2659, 0.3699], ["In", 0.7475, 0.9984, 0.3681], ["In", 0.4937, 0.7446, 0.3681], ["In", 0.7463, 0.4947, 0.3707], ["P", 0.125, 0.125, 0.322], ["P", 0.375, 0.375, 0.322], ["P", 0.125, 0.625, 0.322], ["P", 0.375, 0.875, 0.322], ["P", 0.625, 0.125, 0.322], ["P", 0.875, 0.375, 0.322], ["P", 0.625, 0.625, 0.322], ["P", 0.875, 0.875, 0.322], ["In", 0.0, 0.0, 0.276], ["In", 0.25, 0.25, 0.276], ["In", 0.0, 0.5, 0.276], ["In", 0.25, 0.75, 0.276], ["In", 0.5, 0.0, 0.276], ["In", 0.75, 0.25, 0.276], ["In", 0.5, 0.5, 0.276], ["In", 0.75, 0.75, 0.276], ["P", 0.125, 0.375, 0.23], ["P", 0.375, 0.125, 0.23], ["P", 0.125, 0.875, 0.23], ["P", 0.375, 0.625, 0.23], ["P", 0.625, 0.375, 0.23], ["P", 0.875, 0.125, 0.23], ["P", 0.625, 0.875, 0.23], ["P", 0.875, 0.625, 0.23], ["In", 0.0, 0.25, 0.184], ["In", 0.25, 0.0, 0.184], ["In", 0.0, 0.75, 0.184], ["In", 0.25, 0.5, 0.184], ["In", 0.5, 0.25, 0.184], ["In", 0.75, 0.0, 0.184], ["In", 0.5, 0.75, 0.184], ["In", 0.75, 0.5, 0.184], ["P", 0.125, 0.125, 0.138], ["P", 0.375, 0.375, 0.138], ["P", 0.125, 0.625, 0.138], ["P", 0.375, 0.875, 0.138], ["P", 0.625, 0.125, 0.138], ["P", 0.875, 0.375, 0.138], ["P", 0.625, 0.625, 0.138], ["P", 0.875, 0.875, 0.138], ["In", 0.999, 0.0059, 0.0901], ["In", 0.2437, 0.2507, 0.0908], ["In", 0.0045, 0.4977, 0.0922], ["In", 0.2508, 0.7475, 0.0912], ["In", 0.5013, 0.9972, 0.0922], ["In", 0.7558, 0.2437, 0.0936], ["In", 0.4963, 0.5029, 0.0921], ["In", 0.7442, 0.7567, 0.0934], ["P", 0.1065, 0.3621, 0.0438], ["P", 0.367, 0.1127, 0.0472], ["P", 0.1327, 0.8833, 0.0462], ["P", 0.3683, 0.6164, 0.0441], ["P", 0.627, 0.3693, 0.051], ["P", 0.8737, 0.1334, 0.0406], ["P", 0.6158, 0.8652, 0.0433], ["P", 0.8797, 0.6384, 0.0513], ["In", 0.9502, 0.2851, 0.9869], ["In", 0.2805, 0.9661, 0.9955], ["In", 0.0169, 0.7445, 0.0056], ["In", 0.2436, 0.4772, 0.0017], ["In", 0.4985, 0.2418, 0.0107], ["In", 0.735, 0.0046, 0.0035], ["In", 0.4813, 0.7465, 0.9954], ["In", 0.7506, 0.508, 0.0137], ["O", 0.3072, 0.8019, 0.6341], ["O", 0.2395, 0.8558, 0.7083], ["O", 0.6254, 0.1083, 0.4795], ["O", 0.6328, 0.1365, 0.6459], ["Si", 0.3625, 0.2533, 0.8168], ["Tb", 0.8576, 0.4737, 0.9066], ["O", 0.8871, 0.0893, 0.7014], ["O", 0.053, 0.4343, 0.5655], ["O", 0.3859, 0.3692, 0.9812], ["O", 0.1988, 0.4424, 0.7479], ["O", 0.858, 0.5973, 0.847], ["O", 0.4273, 0.4998, 0.7451], ["Si", 0.4312, 0.3618, 0.9331], ["O", 0.6884, 0.1381, 0.8994], ["O", 0.0141, 0.0435, 0.9549], ["O", 0.2103, 0.0836, 0.556], ["O", 0.155, 0.5485, 0.488], ["O", 0.6328, 0.4566, 0.7808], ["Tb", 0.8589, 0.8577, 0.7629], ["O", 0.5011, 0.9561, 0.6088], ["O", 0.4903, 0.0505, 0.9043], ["Si", 0.4504, 0.0332, 0.8556], ["O", 0.6752, 0.0154, 0.5559], ["O", 0.6446, 0.5598, 0.6922], ["Tb", 0.1636, 0.2576, 0.7549], ["O", 0.6373, 0.6361, 0.493], ["Si", 0.4631, 0.5343, 0.5767], ["O", 0.5996, 0.0968, 0.9769], ["O", 0.1976, 0.4786, 0.9345], ["O", 0.6323, 0.6581, 0.8265], ["Si", 0.5753, 0.1315, 0.929], ["Tb", 0.8437, 0.2368, 0.7358], ["O", 0.4104, 0.5918, 0.8478], ["O", 0.3705, 0.0663, 0.6864], ["Tb", 0.301, 0.5271, 0.7963], ["O", 0.9601, 0.8512, 0.5703], ["Tb", 0.2914, 0.0016, 0.6068], ["Tb", 0.5296, 0.3266, 0.7506], ["O", 0.7139, 0.9628, 0.7861], ["O", 0.236, 0.2586, 0.6909], ["O", 0.685, 0.3284, 0.6087], ["O", 0.5225, 0.0093, 0.7463], ["Tb", 0.2233, 0.4633, 0.5434], ["O", 0.0669, 0.7724, 0.5021], ["Si", 0.0104, 0.8685, 0.6179], ["O", 0.3094, 0.8404, 0.5598], ["Tb", 0.5778, 0.4822, 0.847], ["Si", 0.9352, 0.9437, 0.9356], ["O", 0.0285, 0.7495, 0.7701], ["O", 0.3676, 0.2218, 0.7669], ["O", 0.1924, 0.6979, 0.9049], ["Si", 0.7729, 0.2452, 0.8901], ["Si", 0.1346, 0.1668, 0.5296], ["O", 0.9916, 0.5657, 0.7202], ["Tb", 0.9492, 0.5412, 0.7864], ["O", 0.9773, 0.8155, 0.9474], ["O", 0.5647, 0.0594, 0.8274], ["O", 0.798, 0.6737, 0.7749], ["O", 0.3626, 0.1344, 0.8431], ["Tb", 0.7319, 0.4853, 0.6432], ["Si", 0.5937, 0.9094, 0.576], ["O", 0.3909, 0.4401, 0.6028], ["O", 0.0067, 0.1854, 0.5483], ["O", 0.0052, 0.591, 0.9167], ["Si", 0.3021, 0.7273, 0.5912], ["Si", 0.0124, 0.4534, 0.6905], ["O", 0.8398, 0.7538, 0.5116], ["O", 0.202, 0.6377, 0.5827], ["O", 0.0183, 0.7448, 0.6392], ["O", 0.9874, 0.3743, 0.8607], ["O", 0.2069, 0.2857, 0.5175], ["O", 0.9162, 0.4621, 0.6536], ["Tb", 0.7139, 0.6646, 0.5565], ["O", 0.5293, 0.8511, 0.5356], ["O", 0.5079, 0.473, 0.9221], ["O", 0.0964, 0.2511, 0.951], ["O", 0.5373, 0.1958, 0.549], ["O", 0.8556, 0.2703, 0.928], ["O", 0.022, 0.2087, 0.8011], ["Si", 0.3976, 0.844, 0.5194], ["O", 0.4236, 0.503, 0.5285], ["Tb", 0.8775, 0.0534, 0.5678], ["Tb", 0.8908, 0.3436, 0.5619], ["O", 0.2361, 0.0698, 0.9486], ["O", 0.4569, 0.8168, 0.6979], ["Tb", 0.2993, 0.4582, 0.6917], ["Si", 0.642, 0.1331, 0.5288], ["O", 0.8743, 0.4443, 0.9757], ["Si", 0.1173, 0.1206, 0.935], ["Si", 0.3479, 0.1988, 0.6732], ["Si", 0.8704, 0.9653, 0.6827], ["O", 0.8383, 0.5482, 0.5837], ["O", 0.813, 0.8043, 0.8419], ["O", 0.7667, 0.1985, 0.5283], ["O", 0.3703, 0.7254, 0.4964], ["Si", 0.1347, 0.7311, 0.8026], ["O", 0.7151, 0.3604, 0.8751], ["O", 0.597, 0.5343, 0.5858], ["O", 0.3462, 0.327, 0.8981], ["O", 0.1238, 0.487, 0.6624], ["O", 0.4487, 0.2946, 0.682], ["O", 0.399, 0.9094, 0.8495], ["O", 0.1206, 0.9426, 0.6205], ["Si", 0.7342, 0.2273, 0.6399], ["O", 0.1162, 0.1398, 0.8847], ["O", 0.9262, 0.9869, 0.8037], ["O", 0.1907, 0.065, 0.7731], ["O", 0.3749, 0.9531, 0.4915], ["O", 0.6955, 0.5723, 0.9083], ["O", 0.4226, 0.6631, 0.5875], ["O", 0.0018, 0.3373, 0.7172], ["O", 0.9521, 0.9436, 0.8854], ["Si", 0.135, 0.6014, 0.9336], ["Si", 0.7646, 0.6831, 0.8253], ["O", 0.3459, 0.1827, 0.6224], ["Si", 0.3326, 0.7752, 0.6843], ["O", 0.0953, 0.6113, 0.8253], ["O", 0.7524, 0.3029, 0.6825], ["O", 0.8036, 0.961, 0.9466], ["Si", 0.9349, 0.2877, 0.8262], ["O", 0.9012, 0.9517, 0.6324], ["O", 0.1365, 0.6315, 0.9836], ["O", 0.8836, 0.3827, 0.4936], ["Tb", 0.5672, 0.9714, 0.677], ["Tb", 0.4997, 0.2783, 0.6065], ["O", 0.505, 0.6943, 0.9295], ["O", 0.1251, 0.8344, 0.836], ["O", 0.8451, 0.1894, 0.6131], ["O", 0.6625, 0.179, 0.7641], ["O", 0.6131, 0.5925, 0.986], ["O", 0.367, 0.8456, 0.9644], ["O", 0.1211, 0.122, 0.4801], ["O", 0.2836, 0.6488, 0.6898], ["O", 0.7438, 0.9206, 0.6944], ["Tb", 0.0894, 0.0298, 0.8275], ["Tb", 0.3684, 0.7445, 0.8841], ["O", 0.682, 0.8181, 0.5929], ["O", 0.2419, 0.3217, 0.8224], ["O", 0.9283, 0.9581, 0.5047], ["Si", 0.9553, 0.8275, 0.5197], ["Si", 0.6152, 0.0551, 0.7787], ["Tb", 0.9934, 0.7463, 0.877], ["Tb", 0.793, 0.9931, 0.849], ["Tb", 0.0189, 0.5707, 0.6086], ["Si", 0.5852, 0.5843, 0.9366], ["O", 0.2553, 0.7096, 0.7818], ["O", 0.4689, 0.3391, 0.8208], ["O", 0.5278, 0.2594, 0.9384], ["O", 0.872, 0.3649, 0.7916], ["Tb", 0.1647, 0.3306, 0.8887], ["O", 0.8465, 0.1943, 0.8498], ["Tb", 0.0916, 0.7317, 0.7047], ["Tb", 0.3316, 0.9825, 0.7467], ["Tb", 0.589, 0.6091, 0.7498], ["O", 0.9579, 0.8758, 0.705]]}, "definitions": "The barrier for holes is the channel's valence edge less the insulator's, and that for electrons is the insulator's conduction edge less the channel's. By our own rule, the glass's valence edge passes over one filled level for every 20 anions, which in oxides usually puts it 0.2 to 0.7 eV under the highest, and with nitrogen can put it further. Its conduction edge passes over up to as many empty levels that are spread over fewer than ten atoms.", "run_times": ["r²SCAN and HSE06 on the channel's crystal in our DFT code (8 atoms): 28 s on 16 vCPUs (AMD EPYC).", "melt, quench and vibrations of the glass with PET-MAD, 6 runs (110 atoms): 1,655 to 3,302 s each on 4 vCPUs (AMD EPYC).", "r²SCAN relaxation of the glass in our DFT code, 6 runs (110 atoms): 213 to 869 s each on 16 vCPUs (AMD EPYC, Intel Xeon).", "levels of the glass in our DFT code, once with HSE06 and twice with dielectric-dependent PBE0, 6 runs (110 atoms): 219 to 631 s each on 16 vCPUs (AMD EPYC, Intel Xeon).", "melt and quench of the insulator on the channel with PET-MAD, 10 runs (243 atoms): 1,167 to 7,077 s each on 16 vCPUs (AMD EPYC).", "r²SCAN relaxation of the stack in our DFT code, 10 runs (243 atoms): 232 to 1,166 s each on 16 vCPUs (Intel Xeon)."]}